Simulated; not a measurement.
{"formula": "CdGaSbS", "space_group": "R3m", "property": "point defect", "of": {"defect": "Ni on Ga's site"}, "method": {"name": "HSE06 supercell at one k-point, with the atoms held where r²SCAN+rVV10 left them after a search in PBEsol, and corrected for its size", "program": "VASP 6.6.1, with our DFT code for the band gap and the permittivities, and pydefect 0.10.1 for the correction", "known_error": "Twelve levels of V to Ni in five semiconductors, none an oxide or halide, lay 0.2 eV too near the valence band on average and up to 0.75."}, "notes": ["Charges from +1 to −3 were calculated, in a supercell of 48 atoms whose images lie 11.2 Å apart. There, at one mean-value k-point, away from Γ, VASP relaxed 24 defect structures with PBEsol, and then, with r²SCAN+rVV10, the best at each charge that the defect held. A relaxation stops, often at its first step in the second functional, once it is predicted to gain under 4 meV more in the first or 8 meV in the second, and that gain is counted. One that runs out of steps may have up to 50 meV left. The size correction (after Kumagai and Oba) uses a static permittivity of 11.7 to 12.4 by axis.", "Where Ni has a partly filled d or f shell, its levels are less sure, since its structures and spins come from semilocal functionals, and a hybrid too can misplace such a shell.", "Only the nearest neighbours are listed, so longer bonds may be left out.", "The remaining notes are on the crystal's structure and ground state.", "Without spin–orbit coupling, a narrow gap in r²SCAN+rVV10 of a compound of Sb, Te, Hg or Tl can be too wide as well as too narrow.", "With spin–orbit coupling a gap in r²SCAN+rVV10 is usually too narrow, so it needn't be nearer the real one than the gap without."], "caution": "Some of these results are doubtful; see the notes after them.", "values": {"host_band_gap_eV": 0.91, "stable_charges": [0, -1], "transition_levels": [{"charges": "0/-1", "above_valence_band_eV": null, "below_conduction_band_eV": null}]}, "structure": {"cell": {"a": 4.239, "c": 20.65}, "sites": [["Cd", "3a", 0, 0, 0], ["Ga", "3a", 0, 0, 0.489], ["Sb", "3a", 0, 0, 0.8655], ["S", "3a", 0, 0, 0.3762]], "relaxed_in": "r²SCAN+rVV10", "starting_structure": "a calculated one, made by putting other elements into a structure from the Materials Project or the Crystallography Open Database and relaxing it with the learned potential PET-OMat"}, "ground_state": {"method": "r²SCAN+rVV10", "program": "our DFT code", "energy_above_hull_meV_per_atom": 14, "magnetic_order": "none"}, "repeats": [{"of": "the study of a defect in HSE06", "report": ["Where the record gives no value, any figure that this repeat has for it isn't a value either.", "Our DFT code repeated one HSE06 run for each charge that counts, on the structure that was picked from VASP's runs, with its own PAW files. Counting from the valence-band top, it has (0/−1) at 0.26 eV (0.25 eV). VASP's values are in brackets. The gap, the step from the supercell's k-point to the true valence-band top and the permittivity weren't repeated. Our DFT code's orbitals weren't examined, so VASP's runs decide which states count.", "VASP finds no donor level, and the states that our DFT code repeated give none."], "run_times": {"this_calculation": ["Our DFT code, HSE06 single point, 5 runs (48 atoms, 1 k-point): from 37 s to 9.2 min (spin-polarised) on 16 vCPUs, summing to 26 min.", "pydefect, finite-size charge corrections, 3 runs: 2 s each on 4 vCPUs (AMD EPYC), summing to 6 s.", "Our DFT code, r²SCAN+rVV10 single point with band energies (4 atoms, 196 k-points, bands at 26 k-points): 11 s on 4 vCPUs (Intel Xeon).", "Together these used 7.0 vCPU-hours."]}}], "notes_on_the_results": {"notes": ["VASP then ran HSE06 on four of the defect's structures and on the perfect cell, with the atoms held. Those are the states that were stable in r²SCAN or might become so, with any other spin that lay lowest in PBEsol but that neither of the two could hold, and the hybrid hasn't tested any other charge. The valence-band top is the perfect cell's highest level, moved by r²SCAN's step from its k-point to the true top, and the gap of 0.9 eV is HSE06's by our DFT code. These values leave out spin–orbit coupling, which narrows the ground state's gap by 0.20 eV.", "A carrier is widely spread in the hybrid. In so small a cell its exchange with itself and the size correction then make its level too deep, so that isn't settled. In our tests such acceptors came out 0.15 to 0.35 eV deeper than measured.", "As the Fermi level rises through the gap, the defect's charge goes from 0 to −1. (0/−1) isn't settled, and came out 0.25 eV above the valence-band top and 0.66 eV below the conduction-band bottom. No positive state was found to be stable in the gap (though the crossing (+1/0) lies only 0.38 eV inside the valence band).", "Counting from the valence-band top, the study from r²SCAN+rVV10's energies, in the same gap, has (0/−1) at 0.20 eV.", "At a charge of −1, with two unpaired electrons and 79% of the atoms' spin on one Ni, it has 1 S at 2.17 Å and 3 Sb at 2.53 Å, where Ga had 1 S at 2.33 Å and 3 Sb at 2.60 Å, and lies 0.3 Å off the site. At a charge of 0, with one unpaired electron and 82% of the atoms' spin on one Ni, it has 1 S at 2.15 Å and 3 Sb at 2.52 Å, where Ga had 1 S at 2.33 Å and 3 Sb at 2.60 Å, and lies 0.4 Å off the site.", "At a charge of −2, HSE06 leaves a force of 0.7 eV/Å, net of any in the perfect cell, on an atom of a localised state that misses being stable by 0.30 eV, so that state might gain up to some tenths of an eV by relaxing. At a charge of 0 a carrier has a wide orbital, which in so small a cell gains up to 0.10 eV too much by exchange with itself, so it may be bound that much less.", "In r²SCAN another spin lay about as low at a charge of 0. The hybrid may not have been run with that spin, so such a charge may be more stable than it seems here."]}, "run_times": {"this_property": ["Our DFT code, r²SCAN single point, 2 runs (4 atoms): 6 s (108 k-points) and 8 s (392 k-points) on 4 vCPUs (AMD EPYC).", "Our DFT code, r²SCAN single point with band energies, 4 runs (4 atoms): from 5 s (196 k-points, bands at 4 k-points) to 13 s (242 k-points, bands at 150 k-points) on 4 vCPUs (AMD EPYC), summing to 32 s.", "Our DFT code, HSE06 single point with band energies (4 atoms, 196 k-points, bands at 1 k-point): 36 s on 16 vCPUs (AMD EPYC).", "Our DFT code, r²SCAN DFPT Γ-point phonons, permittivity and Born charges with their ground state (4 atoms, 392 k-points, further k-points of its own for the field's response): 1.7 min on 4 vCPUs (AMD EPYC).", "pydefect, finite-size charge corrections, 28 runs: 1 to 3 s each on 4 vCPUs (AMD EPYC), summing to 53 s.", "Its runs, timed or not, include those on the perfect crystal, and the semilocal search for the defect's structures."]}}